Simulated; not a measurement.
{"formula": "BaSr3Sn2", "space_group": "Pmc2_1", "property": "lattice thermal conductivity", "of": {"temperature_K": 600}, "method": {"name": "the phonons' Boltzmann equation with three-phonon, four-phonon and isotope scattering, and wave-like tunnelling between branches, on forces from r²SCAN", "program": "The DFT code, phono3py 4.13 and FourPhonon 1.3, with our own scripts for the force constants", "known_error": "In our test of r²SCAN near 300 K on 7 crystals with such strongly damped phonons, it was typically a factor of 1.4 from the measured value, and mostly too low."}, "notes": ["Ba and Sr are ordered here on sites with like surroundings, over which a real sample may mix them at random. The conductivity is the ordered model's. Scattering by disorder is left out, so the disordered alloy's may be several times lower, above all where it mixes unlike masses.", "The conductivity is a mean over directions, for the perfect lattice as it is at 0 K, whether or not that survives to this temperature.", "The force constants were fitted to the forces in 118 randomly displaced supercells, with Born charges found by perturbation theory with r²SCAN.", "The strongest bonds set the cubic forces' share, which says little of a loosely held atom.", "The carriers' medians are weighted by the heat that each mode carries, and that of the free path needn't be the product of the other two. These medians follow whichever modes still carry the heat, so more scattering can raise them.", "Branches are counted from the lowest at each wavevector.", "The phonons' mesh has 637 wavevectors, and a listed mode's share of the heat is that of all its equivalent wavevectors together. The modes nearest Γ also stand for the longer waves that the mesh misses, so their shares, and those of the lowest frequencies, depend on the mesh. The four-phonon rates are sampled at random, so the lifetime and share of a mode that is scattered mostly that way can be far off.", "Tunnelling between branches is in the conductivity, and is left out of the shares of the heat and of the medians.", "An element's sites are numbered in the order in which the structure lists them.", "Wavevectors q are in the reciprocal axes of the conventional cell.", "The values leave out spin–orbit coupling."], "caution": "Some of these results are doubtful; see the notes after them.", "values": {"conductivity_W_per_m_K": 0.49, "conductivity_by_axis_W_per_m_K": {"a": 0.48, "b": 0.51, "c": 0.47}, "isotopically_pure_conductivity_W_per_m_K": 0.49, "conductivity_in_100_nm_grains_W_per_m_K": 0.44, "conductivity_by_axis_within_one_100_nm_grain_W_per_m_K": {"a": 0.44, "b": 0.46, "c": 0.43}, "frequency_below_which_heat_is_carried_in_100_nm_grains_cm-1": {"50%": 33, "90%": 86}, "percent_of_heat_by_the_lowest_three_branches_in_100_nm_grains": 63, "lattice_thermal_diffusivity_mm2_per_s": 0.47, "isochoric_heat_capacity_MJ_per_m3_K": 1.03, "heat_carriers": {"median_free_path_nm": 6.9, "median_speed_km_per_s": 1.6, "median_lifetime_ps": 3.7, "percent_of_heat_capacity_that_carries_half_the_heat": 1.1}, "frequency_below_which_heat_is_carried_cm-1": {"50%": 29, "90%": 83}, "percent_of_heat_by_frequency_cm-1": {"0 to 10": 5, "10 to 20": 25, "20 to 30": 23, "30 to 40": 14, "40 to 50": 9, "50 to 60": 5, "60 to 70": 4, "70 to 80": 5, "80 to 90": 4, "90 to 100": 3, "over 100": 4}, "percent_of_heat_by_branch": {"1": 20, "2": 21, "3": 27, "4": 3, "5": 4, "6": 2, "7 to 36": 23}, "modes_that_carry_the_most_heat": [{"branch": 3, "at": "q = (0, 1/7, 0)", "equivalent_wavevectors": 2, "frequency_cm-1": 15, "speed_km_per_s": 3.2, "lifetime_ps": 24, "percent_of_heat": 3.5}, {"branch": 3, "at": "q = (1/13, 0, 0)", "equivalent_wavevectors": 2, "frequency_cm-1": 15, "speed_km_per_s": 3.2, "lifetime_ps": 22, "percent_of_heat": 3.3}, {"branch": 3, "at": "q = (0, 1/7, 1/7)", "equivalent_wavevectors": 4, "frequency_cm-1": 22, "speed_km_per_s": 3.0, "lifetime_ps": 10, "percent_of_heat": 2.5}, {"branch": 3, "at": "q = (1/13, 1/7, 1/7)", "equivalent_wavevectors": 8, "frequency_cm-1": 28, "speed_km_per_s": 3.0, "lifetime_ps": 5.0, "percent_of_heat": 2.2}, {"branch": 3, "at": "q = (0, 0, 1/7)", "equivalent_wavevectors": 2, "frequency_cm-1": 16, "speed_km_per_s": 2.8, "lifetime_ps": 14, "percent_of_heat": 2.0}, {"branch": 3, "at": "q = (1/13, 1/7, 0)", "equivalent_wavevectors": 4, "frequency_cm-1": 22, "speed_km_per_s": 3.2, "lifetime_ps": 7.3, "percent_of_heat": 1.8}, {"branch": 3, "at": "q = (1/13, 0, 1/7)", "equivalent_wavevectors": 4, "frequency_cm-1": 24, "speed_km_per_s": 3.3, "lifetime_ps": 6.2, "percent_of_heat": 1.8}, {"branch": 2, "at": "q = (0, 1/7, 0)", "equivalent_wavevectors": 2, "frequency_cm-1": 9, "speed_km_per_s": 1.9, "lifetime_ps": 33, "percent_of_heat": 1.6}], "heat_capacity_weighted_anharmonic_linewidth_percent_of_frequency": 4.7, "cubic_forces_at_classical_thermal_displacements_percent_of_harmonic": 26, "four_phonon_percent_of_heat_carrying_phonons_scattering": 17, "tunnelling_percent_of_conductivity": 33}, "structure": {"cell": {"a": 5.43, "b": 10.134, "c": 8.721}, "sites": [["Ba", "2a", 0, 0.07, 0], ["Sr", "2a", 0, 0.3279, 0.3704], ["Sr", "2b", 0.5, 0.178, 0.6709], ["Sr", "2b", 0.5, 0.4281, 0.0436], ["Sn", "2a", 0, 0.358, 0.7614], ["Sn", "2b", 0.5, 0.147, 0.2781]], "relaxed_in": "r²SCAN", "starting_structure": "a calculated one from the Alexandria database"}, "ground_state": {"method": "r²SCAN", "program": "dft", "energy_above_hull_meV_per_atom": 4, "magnetic_order": "none"}, "notes_on_the_results": {"notes": ["The conductivity would be 16% higher without four-phonon scattering, and unchanged in the relaxation-time approximation.", "Our own correction for the longest sound waves, which phono3py's mesh samples poorly, gives 9% of the conductivity.", "The grains' walls are taken to scatter every phonon. The conductivity in grains includes 0.16 W/(m K) of tunnelling, which was calculated again with the walls' scattering added to the modes' widths. The values by axis within one grain include tunnelling.", "Tunnelling isn't calculated again for the mean values without four-phonon scattering and with one isotope of each element, but is held at 0.16 W/(m K).", "By the fitted force constants, the lowest optical mode at Γ is 46 cm⁻¹, moving the atoms mostly along a, with 45% of its kinetic energy on Sn (29% on Sn1 and 16% on Sn2), 30% on Ba and 26% on Sr (11% on Sr3); and the lowest mode of the waves that double the cell, at q = (0, 1/2, 0), is 26 cm⁻¹, moving the atoms mostly along a, with 38% of its kinetic energy on Sn (26% on Sn1 and 12% on Sn2), 35% on Ba and 28% on Sr (19% on Sr2). Under 40 cm⁻¹ the fit can be off by tens of cm⁻¹, and can hide a weak instability. A mode can be low because its atoms are heavy, so these shares needn't show which atom is held most loosely.", "At 600 K its phonons are strongly damped. Heat then also shifts their frequencies, which is left out, and can change the value by a third or more.", "A separate calculation of its harmonic spectrum, by frozen waves, found no imaginary mode at its own wavevectors.", "The remaining notes are on the crystal's structure and ground state.", "In r²SCAN, a gap as narrow as this crystal's is often half the real one, or less."]}, "run_times": {"this_property": ["Drawing of randomly displaced supercells: 1 s on 4 vCPUs (AMD EPYC).", "r²SCAN single point, 122 runs: from 17 s (36 atoms, 15 k-points) to 2.1 min (60 atoms, 32 k-points) on 16 vCPUs (AMD EPYC), summing to 92 min.", "r²SCAN DFPT permittivity and Born charges with their ground state (12 atoms, 90 k-points, further k-points of its own for the field's response): 96 s on 16 vCPUs (AMD EPYC).", "phono3py and FourPhonon, phonon Boltzmann transport with three-phonon scattering and randomly sampled four-phonon processes, after a fit of force constants to given forces (12 atoms, 637 three-phonon q-points): 2.6 min on 16 vCPUs (AMD EPYC).", "Together these used 26 vCPU-hours."]}}